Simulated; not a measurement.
{"formula": "RuTa2O7F", "space_group": "Cmmm", "property": "Bader charges", "method": {"name": "r²SCAN, with Bader's analysis of the density", "program": "our DFT code", "known_error": "In our tests on over 100 crystals, our DFT code's and VASP's mean charges of an element differed by 0.01 e in the median, and by about 0.3 e at most, in perchlorates, where our DFT code's match a calculation with all the electrons."}, "notes": ["Sites are numbered by element in the order of the structure's list, and are given only where an element's atoms differ by 0.05 e or more.", "A Bader charge is not an oxidation state: in a salt it's usually smaller, and in an alloy it also counts how the atoms share the space.", "Our own script averages the atoms' charges, and gives any maximum of the density on a bond between two like atoms of a non-metal or metalloid to those atoms.", "The values leave out spin–orbit coupling.", "The remaining notes are on the crystal's structure and ground state.", "The magnetic orders were compared without spin–orbit coupling, which is strong on Ru, and can change which is lowest.", "r²SCAN can choose the wrong magnetic order, or give one to a crystal that really has none."], "caution": "The crystal's structure or ground state is in some doubt; see the notes after the results.", "structure": {"cell": {"a": 6.441, "b": 10.538, "c": 3.794}, "sites": [["Ru", "2a", 0, 0, 0], ["Ta", "4i", 0, 0.3034, 0], ["O", "2d", 0, 0, 0.5], ["O", "4j", 0, 0.3201, 0.5], ["O", "8p", 0.1873, 0.1464, 0], ["F", "2b", 0.5, 0, 0]], "relaxed_in": "r²SCAN", "starting_structure": "a calculated one, made by putting other elements into a structure from the Materials Project or the Crystallography Open Database and relaxing it with the learned potential PET-OMat"}, "values": {"mean_charges_e": {"Ru": 2.23, "Ta": 3.1, "O": -1.1, "F": -0.74}, "charges_of_unlike_sites_e": {"O1": -0.83, "O2": -1.18, "O3": -1.12}, "mean_basin_volumes_Å3": {"Ru": 10.1, "Ta": 8.6, "O": 12.8, "F": 12.2}}, "ground_state": {"method": "r²SCAN", "program": "our DFT code", "energy_above_hull_meV_per_atom": 15, "magnetic_order": "antiferromagnetic"}, "notes_on_the_results": {"notes": ["The remaining notes are on the crystal's structure and ground state.", "Without a U, the gap in r²SCAN of a compound with moments on an open d shell can be several times too narrow."]}, "run_times": {"this_property": ["Our DFT code, r²SCAN single point with Bader charges (22 atoms, 144 k-points, spin-polarised): 26 s on 16 vCPUs (AMD EPYC)."]}}